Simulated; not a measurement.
{"material": "amorphous Ta₇₁Hf₁₇Zr₁₂ oxide", "family": "amorphous high-κ oxides", "design": {"base": "Ta", "second": "Zr", "second_percent": 12, "third": "Hf", "third_percent": 17, "fourth": null, "fourth_percent": 0, "nitrogen": 0}, "nominal_atomic_percent": {"Hf": 5.07, "O": 70.19, "Ta": 21.16, "Zr": 3.58}, "method": "One cell of this glass, which learned potentials quenched from the melt and DFT then relaxed. One cell's values scatter about the glass's. Springs kept the hot anions from pairing. So fast a quench leaves more disorder than a real glass has, and the composition may really crystallise or unmix. VASP then calculated the cells in r²SCAN+rVV10 at one k-point, without spin. A cell counts as relaxed if no force is over 0.15 eV/Å. A learned potential proposes how the ions follow a strain or a field, and directions in which it slides are pinned. That can leave one cell's modulus a fifth too high. The moduli are Voigt's averages, an upper bound. Neighbours are counted within 1.32 times the cation's usual distance to its three nearest anions, and their means are over the cations. The mean bond length averages each kind of bond's median. The formation energy is from the elements' crystals and molecules, whose runs had their own cutoff and k-meshes, with no correction. The electrons' responses are plain r²SCAN's. The spectrum is of independent electrons on a finer mesh, with the empty bands raised by HSE06's shift. Tauc's line is fitted where α is 30,000 to 200,000 per cm, and no gap is given where it ends well below the cells' lowest transitions. The index is at 633 nm, from ε∞ in a finite field, with that spectrum's dispersion.", "check_against_measurements": {"summary": "Against measurements on dense films and bulk glasses of oxides and oxynitrides, this method's mean error, and its root-mean-square error in a change, were: density 1% low and 5% (45 cases); Young's modulus 18% low and 21% (29 cases); index 1% high and 3% (34 cases); dielectric constant κ 3% low and 37% (76 cases); Tauc gap 13% low and 23% (31 cases, and 1 with no value). Over amorphous materials of all sorts, they were 1% high and 2% for 50 bond lengths, and 1% high and 13% for 53 coordination numbers. No formation energy or thermal conductivity was compared.", "properties": {"density": {"bar": "met", "least_change_taken_as_resolved": "12%"}, "Young's modulus": {"bar": "missed, with an error in a change of 21% (23% among films), against a bar of 11% and 64% for predicting no change", "least_change_taken_as_resolved": "26%"}, "refractive index": {"bar": "missed, with an error in a change of 4.1% among films, against a bar of 3.5% and 19% for predicting no change", "least_change_taken_as_resolved": "7%"}, "dielectric constant κ": {"bar": "missed, with an error in a change of 37% (45% among films), against a bar of 15% and 90% for predicting no change", "least_change_taken_as_resolved": "57%"}, "Tauc gap": {"bar": "missed, with an error in a change of 23%, against a bar of 9% and 39% for predicting no change", "least_change_taken_as_resolved": "26%"}, "mean bond length": {"bar": "missed, with an error in a change of 2.7% among films, against a bar of 2% and 22% for predicting no change", "least_change_taken_as_resolved": "4%"}, "mean coordination number": {"bar": "missed, with an error in a change of 13% (15% among films), against a bar of 10% and 69% for predicting no change", "least_change_taken_as_resolved": "17%"}}}, "atoms_in_the_cell": {"Hf": 5, "O": 71, "Ta": 22, "Zr": 3}, "density_g_per_cm3": 7.85, "youngs_modulus_gpa": 91.126, "mean_coordination": 5.933, "mean_bond_length_angstrom": 2.01, "formation_energy_ev_per_atom": -3.187, "static_dielectric_constant": 19.617, "refractive_index": 2.123, "tauc_gap_ev": 4.856, "bulk_modulus_gpa": 71.488, "shear_modulus_gpa": 35.387, "electronic_dielectric_constant": 4.333, "hse06_gap_between_levels_at_gamma_ev": 4.815, "failures": [], "structure_from_the_learned_potential": {"cubic_cell_side_angstrom": 11.016, "positions_angstrom": {"Hf": [[8.21, 1.696, 7.667], [6.562, 6.851, 1.717], [2.798, 7.433, 4.921], [1.56, 3.454, 8.099], [0.731, 7.501, 7.59]], "O": [[2.943, 2.249, 0.248], [9.48, 9.869, 5.013], [10.651, 9.184, 2.306], [1.288, 1.458, 8.802], [10.224, 6.613, 8.619], [9.195, 4.644, 10.702], [5.223, 0.678, 1.226], [6.201, 4.901, 2.259], [4.104, 8.995, 5.193], [6.679, 0.913, 8.74], [6.369, 9.807, 10.472], [10.254, 7.221, 3.866], [10.488, 9.059, 7.646], [4.333, 0.587, 7.14], [3.356, 3.727, 3.071], [0.287, 5.895, 6.273], [4.982, 0.417, 4.538], [1.042, 8.317, 5.601], [7.09, 0.878, 5.984], [7.228, 2.572, 3.824], [4.742, 7.415, 8.848], [2.966, 4.387, 6.743], [5.09, 4.732, 9.024], [8.838, 3.336, 1.767], [10.806, 3.929, 8.79], [7.953, 1.382, 0.228], [10.888, 2.424, 0.678], [1.077, 2.839, 3.777], [2.211, 5.474, 4.375], [0.898, 4.687, 1.953], [3.414, 2.558, 8.694], [2.587, 9.723, 0.695], [7.554, 8.456, 8.378], [1.908, 10.124, 8.258], [2.061, 7.151, 1.243], [2.746, 7.055, 6.942], [6.918, 9.232, 5.872], [4.608, 3.192, 5.198], [2.57, 4.952, 9.152], [9.791, 4.396, 3.862], [7.063, 6.782, 10.735], [8.951, 7.312, 6.14], [10.39, 7.271, 0.377], [0.872, 10.889, 4.31], [4.966, 7.833, 0.732], [6.581, 3.091, 6.902], [1.618, 7.639, 9.35], [2.096, 8.809, 3.464], [0.02, 10.085, 10.189], [7.969, 8.411, 1.598], [5.55, 2.589, 10.569], [0.914, 3.166, 6.176], [3.701, 4.867, 0.686], [3.806, 6.809, 3.044], [8.241, 3.21, 9.016], [9.786, 1.375, 9.227], [4.398, 9.717, 2.793], [8.955, 10.788, 7.646], [7.538, 5.255, 4.837], [4.066, 0.124, 9.988], [9.425, 1.856, 5.881], [8.433, 6.01, 2.286], [6.238, 7.786, 3.499], [7.21, 10.501, 3.42], [9.027, 4.612, 6.747], [2.66, 0.763, 2.604], [2.593, 1.538, 5.284], [5.229, 5.801, 6.518], [7.455, 5.748, 8.226], [10.061, 1.554, 3.453], [0.402, 0.469, 6.694]], "Ta": [[0.015, 9.162, 4.178], [3.031, 0.554, 8.519], [5.906, 9.418, 4.256], [9.774, 5.752, 5.327], [3.884, 5.846, 7.981], [8.543, 9.035, 6.85], [10.756, 3.226, 2.439], [9.249, 5.089, 8.849], [6.281, 8.076, 9.716], [2.694, 3.555, 4.951], [3.418, 0.606, 0.934], [6.325, 0.74, 10.56], [3.499, 8.347, 1.787], [9.537, 7.581, 1.966], [4.083, 3.645, 10.235], [6.891, 4.924, 6.657], [10.898, 10.904, 8.5], [0.239, 1.584, 5.231], [9.258, 2.696, 10.688], [2.705, 5.266, 2.26], [5.325, 1.625, 5.928], [7.717, 4.252, 3.095]], "Zr": [[2.988, 10.729, 4.235], [8.277, 0.924, 4.26], [0.952, 8.444, 10.924]]}}, "structure_relaxed_by_dft": {"cubic_cell_side_angstrom": 10.995, "positions_angstrom": {"Hf": [[8.211, 1.729, 7.642], [6.533, 6.817, 1.721], [2.819, 7.422, 4.916], [1.534, 3.446, 8.126], [0.767, 7.535, 7.593]], "O": [[2.951, 2.267, 0.245], [9.465, 9.838, 4.992], [10.689, 9.107, 2.256], [1.274, 1.425, 8.784], [10.246, 6.596, 8.592], [9.157, 4.671, 10.717], [5.224, 0.716, 1.203], [6.176, 4.868, 2.263], [4.104, 8.99, 5.166], [6.654, 0.954, 8.689], [6.36, 9.812, 10.449], [10.216, 7.203, 3.872], [10.431, 9.032, 7.619], [4.331, 0.551, 7.11], [3.335, 3.7, 3.083], [0.302, 5.912, 6.27], [4.986, 0.422, 4.532], [1.059, 8.319, 5.59], [7.115, 0.86, 5.98], [7.212, 2.546, 3.845], [4.73, 7.401, 8.834], [2.933, 4.417, 6.757], [5.096, 4.707, 8.951], [8.822, 3.314, 1.762], [10.755, 3.883, 8.857], [7.98, 1.371, 0.196], [10.896, 2.44, 0.682], [1.074, 2.863, 3.799], [2.22, 5.484, 4.368], [0.896, 4.696, 1.964], [3.391, 2.537, 8.675], [2.566, 9.695, 0.698], [7.523, 8.454, 8.384], [1.886, 10.045, 8.204], [2.06, 7.121, 1.25], [2.749, 7.079, 6.93], [6.885, 9.223, 5.856], [4.571, 3.169, 5.234], [2.568, 4.936, 9.167], [9.761, 4.379, 3.869], [7.06, 6.734, 10.724], [8.888, 7.29, 6.124], [10.328, 7.22, 0.344], [0.869, 10.853, 4.272], [4.974, 7.834, 0.7], [6.584, 3.088, 6.872], [1.622, 7.627, 9.374], [2.113, 8.765, 3.445], [0.002, 10.054, 10.157], [7.938, 8.4, 1.586], [5.572, 2.609, 10.534], [0.921, 3.148, 6.203], [3.72, 4.862, 0.683], [3.841, 6.786, 3.017], [8.214, 3.248, 9.0], [9.753, 1.391, 9.179], [4.404, 9.712, 2.761], [8.919, 10.779, 7.63], [7.519, 5.229, 4.838], [4.027, 0.111, 9.956], [9.433, 1.866, 5.869], [8.407, 5.98, 2.289], [6.248, 7.757, 3.5], [7.199, 10.48, 3.385], [9.003, 4.614, 6.771], [2.645, 0.759, 2.579], [2.548, 1.52, 5.27], [5.202, 5.817, 6.481], [7.435, 5.785, 8.225], [10.068, 1.542, 3.446], [0.399, 0.434, 6.672]], "Ta": [[0.024, 9.122, 4.156], [3.0, 0.512, 8.466], [5.896, 9.405, 4.23], [9.754, 5.748, 5.335], [3.869, 5.84, 7.964], [8.497, 9.017, 6.853], [10.735, 3.229, 2.44], [9.205, 5.12, 8.863], [6.249, 8.055, 9.74], [2.68, 3.564, 4.964], [3.42, 0.606, 0.907], [6.339, 0.763, 10.518], [3.492, 8.333, 1.778], [9.497, 7.547, 1.949], [4.08, 3.637, 10.2], [6.866, 4.936, 6.656], [10.84, 10.876, 8.466], [0.264, 1.565, 5.208], [9.274, 2.726, 10.646], [2.716, 5.254, 2.255], [5.347, 1.611, 5.94], [7.696, 4.221, 3.102]], "Zr": [[2.991, 10.725, 4.21], [8.283, 0.894, 4.257], [0.905, 8.424, 10.943]]}}, "run_times": ["melt and quench on the learned potential PET-MAD-S 1.6 (with VASP's single points, to correct its pressure), 6 runs (97 to 104 atoms): 3,038 to 7,192 s each on 4 vCPUs (AMD EPYC, Intel Xeon).", "r²SCAN+rVV10 relaxation in VASP, 6 runs (97 to 104 atoms): 301 to 850 s each on 16 vCPUs (AMD EPYC, Intel Xeon).", "r²SCAN response to a field in VASP, 4 runs (97 to 104 atoms): 1,135 to 2,015 s each on 16 vCPUs (AMD EPYC, Intel Xeon).", "r²SCAN+rVV10 force constants in VASP, 4 runs (97 to 104 atoms): 479 to 1,163 s each on 16 vCPUs (AMD EPYC, Intel Xeon).", "r²SCAN+rVV10 elastic constants in VASP, 6 runs (97 to 104 atoms): 970 to 2,583 s each on 16 vCPUs (AMD EPYC, Intel Xeon).", "HSE06 levels in VASP, 4 runs (97 to 104 atoms): 310 to 624 s each on 16 vCPUs (AMD EPYC).", "r²SCAN optical spectrum in VASP, 4 runs (97 to 104 atoms): 730 to 1,381 s each on 16 vCPUs (AMD EPYC)."]}